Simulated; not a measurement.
{"formula": "Au4GaSn", "space_group": "C2/m", "property": "orbital make-up of the electronic states", "method": {"name": "r²SCAN, with Löwdin's projections of the states", "program": "our DFT code", "known_error": "In our tests on 61 crystals, our DFT code and VASP agreed within 0.05 eV on a centre and 1 point on a share nine times in ten, but another choice of orbitals often changes a share by 10 to 60% of itself, and typically moves a centre by 0.1 eV, or by 0.3 for an early metal's d and 0.7 for a metal's p."}, "notes": ["Our DFT code projects the states on free atoms' orbitals, made orthogonal by Löwdin's method, and our own script averages over energy, so counts and shares are approximate.", "A shell's centre is the mean energy of the middle 80% of its filled states, over all its element's atoms, and its marks are the means around their 10% and 90% points. Its count includes its share of the bonds, so a formally empty shell has one too.", "Energies are from the Fermi level, and states are counted down to −12 eV, or −17 for Ga 4s, Ga 4p, Sn 5s and Sn 5p. A shell may have gaps between its marks, so its centre is a mean and needn't be a level. Weight in a distant band can pull a mark far out, and the centre too.", "Densities of states are of both spins, and are converged to about 5%, except beside narrow peaks and in dips. Those at the Fermi level are averaged over about 0.1 eV, so beside a steep edge they take in its tail.", "The rest of the states lies in shells that aren't named, such as most elements' outer s, or in no orbital, as between the atoms. Most metals' empty p shells aren't projected on, so their neighbours' counts and shares take in part of that weight.", "These states are calculated without spin–orbit coupling, which would split Au 5d and Sn 5p."], "values": {"filled_shells": {"Au 5d": {"electrons_per_atom": 9.7, "centre_eV": -4.7, "lower_mark_eV": -6.3, "upper_mark_eV": -3.1}, "Ga 4s": {"electrons_per_atom": 1.4, "centre_eV": -6.97, "lower_mark_eV": -9.6, "upper_mark_eV": -1.2}, "Ga 4p": {"electrons_per_atom": 2.4, "centre_eV": -4.1, "lower_mark_eV": -7.4, "upper_mark_eV": -0.6}, "Sn 5s": {"electrons_per_atom": 1.6, "centre_eV": -7.45, "lower_mark_eV": -9.8, "upper_mark_eV": -1.5}, "Sn 5p": {"electrons_per_atom": 2.8, "centre_eV": -3.71, "lower_mark_eV": -6.7, "upper_mark_eV": -0.5}}, "states_at_the_fermi_level_per_eV_per_atom": 0.38, "mean_states_per_eV_per_atom_in_ranges_from_the_fermi_level": {"−1.5 to 0 eV": 0.35, "−0.3 to 0 eV": 0.37, "0 to 0.3 eV": 0.37, "0 to 1.5 eV": 0.31}, "shares_at_the_fermi_level_percent": {"Sn 5p": 27, "Au 5d": 20, "Ga 4p": 19, "Ga 4s": 6, "Sn 5s": 5, "the rest": 23}, "states_at_the_fermi_level_per_eV_per_atom_of_its_element": {"Au 5d": 0.11, "Ga 4s": 0.14, "Ga 4p": 0.44, "Sn 5s": 0.11, "Sn 5p": 0.62}}, "structure": {"cell": {"a": 7.656, "b": 4.655, "c": 7.311, "beta": 113.03}, "sites": [["Au", "4i", 0.2993, 0, 0.3435], ["Au", "4i", 0.3021, 0, 0.907], ["Ga", "2a", 0, 0, 0], ["Sn", "2c", 0, 0, 0.5]], "relaxed_in": "r²SCAN", "starting_structure": "a calculated one from the Alexandria database"}, "ground_state": {"method": "r²SCAN", "program": "our DFT code", "energy_above_hull_meV_per_atom": 67, "magnetic_order": "none"}, "notes_on_the_results": {"notes": ["Within 1.5 eV of the Fermi level the density of states, per eV and atom and averaged over about 0.1 eV, is highest (0.39) at −0.05 eV. Within 1.5 eV of the Fermi level it is lowest (0.27) at +1.15 eV."]}, "run_times": {"this_property": ["Our DFT code, r²SCAN single point with density of states (6 atoms, 10×10×10 k-mesh, 18×18×18 k-mesh for the density of states): 1.8 min on 16 vCPUs (Intel Xeon)."]}}